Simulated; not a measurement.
{"formula": "BiMg2VO6", "space_group": "Pnma", "property": "the electronic and static permittivities, Born charges and optical vibrations at Γ", "method": {"name": "the dielectric response, starting from the crystal as relaxed in r²SCAN+D4", "program": "our DFT code", "run_in": "r²SCAN+D4", "as_run": ["Our DFT code calculated the response to a field by perturbation theory in r²SCAN, and the vibrations at Γ from displacements in r²SCAN+D4, for the relaxed crystal."], "by_quantity": ["birefringence: r²SCAN, of the electrons alone, at long wavelengths; in size", "electronic permittivity: r²SCAN", "refractive index: r²SCAN, of the electrons alone, at long wavelengths"], "in_general": "Perturbation theory gives the electronic permittivity and, except in most magnets, the Born charges. Where it can't take the ground state's functional, another stands in. Harmonic vibrations give the ions' part. Against measurements, r²SCAN's electronic permittivity was typically 5% off (HSE06's 2%), at worst 31% high or 66% low, and the top frequency 3%. Across 120 crystals, r²SCAN's static permittivity was typically 4% off below 20, and 21% above. Our DFT code gives the electrons' response and force constants. A repeat uses VASP. Our own scripts take slopes where runs give only forces or Berry phases, impose symmetry and sum rules, find the modes, and apply Gonze and Lee's formulas."}, "notes": ["Our DFT code calculated the response to a field by perturbation theory in r²SCAN, and the vibrations at Γ from displacements in r²SCAN+D4, for the relaxed crystal."], "structure": {"cell": {"a": 12.175, "b": 5.437, "c": 7.886}, "sites": [["Bi", "4c", 0.0933, 0.25, 0.0122], ["Mg", "4c", 0.4066, 0.25, 0.1871], ["Mg", "4c", 0.4163, 0.25, 0.8016], ["V", "4c", 0.1983, 0.25, 0.48], ["O", "4c", 0.2583, 0.25, 0.2878], ["O", "4c", 0.2939, 0.25, 0.6344], ["O", "8d", 0.007, 0.5029, 0.8298], ["O", "8d", 0.1167, 0.5087, 0.4933]], "relaxed_in": "r²SCAN+D4", "starting_structure": "a calculated one from the Materials Project"}, "values": {"electronic_permittivity": "3.79 (in r²SCAN)", "static_permittivity": 12.1, "refractive_index": "1.948 (in r²SCAN)", "birefringence": "0.144 (in r²SCAN)", "lowest_optical_vibration_at_Γ_in_cm⁻¹": 37, "highest_vibration_at_Γ_without_the_longitudinal_shift_in_cm⁻¹": 981, "highest_vibration_at_Γ_with_the_longitudinal_shift_in_cm⁻¹": 981}, "notes_on_the_results": {"notes": ["Electronic permittivity ε∞, with the ions held: 3.63 along a, 4.16 along b and 3.59 along c, with a mean of 3.79. Well below the gap and above the vibrations, the mean gives a refractive index of 1.948, and the birefringence is 0.144.", "Born charges in e, as means over directions, with their range over an element's sites: Bi +3.47, Mg +2.35 to +2.36, V +3.48, O −2.09 to −1.73.", "Static permittivity, with the ions free and the cell held: 8.32 along a, 17.9 along b and 10.0 along c, with a mean of 12.1. Of the 8.28 that the ions add to the mean, 2.24 comes from the vibration at 66 cm⁻¹ (kinetic energy 51% O, 31% Bi and 15% V), 1.18 from that at 302 cm⁻¹ (82% O and 17% Mg) and 0.77 from that at 90 cm⁻¹ (57% O, 23% Bi and 19% V). The polar vibrations' mean frequency, weighted by what each adds and taken over inverse squares, is 105 cm⁻¹.", "Optical vibrations at Γ, without the longitudinal shift, run from 37 to 981 cm⁻¹, and number 117. The lowest one's kinetic energy is 69% Bi and 21% O, and the highest one's 78% O and 20% V. With the field that a long polar wave brings, the polar vibrations reach 975 cm⁻¹ at most, so the highest frequency is still the 981 of one that isn't polar."]}, "run_times": {"this_calculation": ["Our DFT code, r²SCAN+D4 finite-difference Γ-point phonons with their ground state (40 atoms, 24 k-points): 5.7 min on 16 vCPUs (AMD EPYC).", "Our DFT code, r²SCAN DFPT permittivity and Born charges with their ground state (40 atoms, 24 k-points, further k-points of its own for the field's response): 42 s on 16 vCPUs (AMD EPYC).", "Together these used 1.7 vCPU-hours."]}}